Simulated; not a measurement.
{"formula": "CuGaS2", "space_group": "I-42d", "property": "the elastic constants, and the bulk, shear and Young's moduli", "method": {"name": "small strains, starting from the crystal as relaxed in revTPSS", "program": "VASP 6.6.1", "run_in": "revTPSS", "as_run": ["VASP strained the relaxed crystal, in revTPSS."], "in_general": "The cell is strained slightly along each independent direction, its atoms are relaxed, and the elastic constants are read from the stresses, in the ground state's own method and magnetic order. The moduli are Hill's means for a dense polycrystal at 0 K. They say how a perfect crystal gives at first, and nothing of when it yields or breaks. Our DFT code, VASP or ABINIT gives the forces and stresses, and our own scripts fit the constants to them. Outside our DFT code they also relax the atoms, and they correct VASP's stress for its cutoff."}, "notes": ["VASP strained the relaxed crystal, in revTPSS."], "structure": {"cell": {"a": 5.333, "c": 10.549}, "sites": [["Cu", "4a", 0, 0, 0], ["Ga", "4b", 0, 0, 0.5], ["S", "8d", 0.2483, 0.25, 0.125]], "relaxed_in": "revTPSS", "starting_structure": "a measured one from the Crystallography Open Database"}, "values": {"bulk_modulus_in_GPa": 81, "shear_modulus_in_GPa": 33, "Young's_modulus_in_GPa": 88}, "notes_on_the_results": {"notes": ["Elastic constants in GPa (atoms relaxed under strains of about 1%, x along a and y in the plane of a and b): C₁₁ = 107, C₁₂ = 66.6, C₁₃ = 67.4, C₃₃ = 109, C₄₄ = 45.9, C₆₆ = 47.0.", "A polycrystal, by Hill's mean: bulk modulus 80.7 GPa, shear modulus 33.3 GPa, Young's modulus 87.7 GPa, Poisson's ratio 0.32."]}, "run_times": {"this_calculation": ["The learned potential PET-OMat, finite-difference Hessian to precondition DFT's relaxation, 5 runs (8 atoms): 10 to 11 s each on 4 vCPUs (AMD EPYC), summing to 51 s.", "VASP, revTPSS relaxation in a fixed cell for the elastic constants, 5 runs (8 atoms, 392 k-points): from 1.7 min (2 steps) to 5.2 min (3 steps) on 16 vCPUs, summing to 19 min.", "Together these used 5.3 vCPU-hours."]}}